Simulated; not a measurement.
{"formula": "NiP5O14", "space_group": "P2_1/c", "property": "orbital make-up of the electronic states", "method": {"name": "r²SCAN+U (U = 2.4 eV on Ni), with Löwdin's projections of the states", "program": "our DFT code", "known_error": "In our tests on eleven compounds of Cr to Ni, VASP's U, which acts on other orbitals than our DFT code's, gave the d states 1 to 9 points more of the valence edge, in one made the lowest empty state another band's, and moved the d states' centre up by up to 0.4 eV and the anion's p down by up to 0.6 in the five where those were compared, while another choice of orbitals often changes a share by 10 to 60% of itself."}, "notes": ["Our DFT code projects the states on free atoms' orbitals, made orthogonal by Löwdin's method, and our own script averages over energy, so counts and shares are approximate.", "A shell's centre is the mean energy of the middle 80% of its filled states, over all its element's atoms, and its marks are the means around their 10% and 90% points. Its count includes its share of the bonds, so a formally empty shell has one too.", "Energies are from the valence-band top, and states are counted down to −12 eV. A shell may have gaps between its marks, so its centre is a mean and needn't be a level. Weight in a distant band can pull a mark far out, and the centre too.", "The U lowers the filled states of the shell that it acts on and raises the empty ones, so these figures depend on its size.", "The shares of the highest filled and the lowest empty state are means over any states that are degenerate with them. Those within 0.3 eV can differ, since a flatter band nearby can outweigh that state.", "The rest of the states lies in shells that aren't named, such as most elements' outer s, or in no orbital, as between the atoms. Most metals' empty p shells aren't projected on, so their neighbours' counts and shares take in part of that weight.", "The remaining notes are on the crystal's structure and ground state.", "In our tests on oxides of divalent Mn or Ni, the gap in r²SCAN with a U was mostly too narrow, by up to 1.8 eV.", "r²SCAN+U can choose the wrong magnetic order, or give one to a crystal that really has none."], "caution": "Some of these results are doubtful; see the notes after them.", "structure": {"cell": {"a": 9.615, "b": 8.158, "c": 15.119, "beta": 121.75}, "sites": [["Ni", "4e", 0.1998, 0.2081, -0.0017], ["P", "4e", 0.0561, 0.2203, 0.6451], ["P", "4e", 0.1507, 0.5585, 0.6428], ["P", "4e", 0.2783, 0.5945, 0.9675], ["P", "4e", 0.305, 0.067, 0.8371], ["P", "4e", 0.4093, 0.7244, 0.8383], ["O", "4e", 0.0307, 0.6865, 0.6268], ["O", "4e", 0.101, 0.1655, 0.5712], ["O", "4e", 0.1092, 0.1025, 0.189], ["O", "4e", 0.1206, 0.1125, 0.7447], ["O", "4e", 0.1335, 0.7222, 0.8991], ["O", "4e", 0.1793, 0.5083, 0.5598], ["O", "4e", 0.2174, 0.0759, 0.4367], ["O", "4e", 0.2938, 0.6236, 0.3042], ["O", "4e", 0.3111, 0.0785, 0.9368], ["O", "4e", 0.3238, 0.6036, 0.7454], ["O", "4e", 0.3643, 0.6277, 0.0819], ["O", "4e", 0.3996, 0.6424, 0.9297], ["O", "4e", 0.4272, 0.1527, 0.8215], ["O", "4e", 0.4214, 0.2429, 0.1292]], "relaxed_in": "r²SCAN+U (U = 2.4 eV on Ni)", "starting_structure": "a calculated one from the Alexandria database"}, "values": {"filled_shells": {"Ni 3d": {"electrons_per_atom": 8.1, "centre_eV": -1.84, "lower_mark_eV": -4.8, "upper_mark_eV": -0.3}, "P 3p": {"electrons_per_atom": 1.1, "centre_eV": -6.12, "lower_mark_eV": -10.3, "upper_mark_eV": -1.8}, "O 2p": {"electrons_per_atom": 4.9, "centre_eV": -3.35, "lower_mark_eV": -7.7, "upper_mark_eV": -0.8}}, "shares_within_0.3_eV_of_the_valence_band_top_percent": {"O 2p": 64, "Ni 3d": 33, "P 3p": 1, "the rest": 2}, "shares_within_0.3_eV_of_the_conduction_band_bottom_percent": {"O 2p": 90, "Ni 3d": 5, "P 3p": 2, "the rest": 3}, "shares_of_the_highest_filled_state_percent": {"O 2p": 64, "Ni 3d": 34, "P 3p": 1, "the rest": 1}, "shares_of_the_lowest_empty_state_percent": {"O 2p": 93, "P 3p": 3, "Ni 3d": 2, "the rest": 3}, "other_spins_edge_below_the_valence_band_top_eV": 0.06, "other_spins_edge_above_the_conduction_band_bottom_eV": 5.6, "top_and_bottom_have_opposite_spins": false}, "ground_state": {"method": "r²SCAN+U", "program": "our DFT code", "energy_above_hull_meV_per_atom": 64, "magnetic_order": "ferromagnetic", "kind_of_order_is_decided_in_this_method": false}, "notes_on_the_results": {"notes": ["What a shell has below the lowest energy that is counted, as in the 2s bands of N, O and F, is left out, so its count can be short. That limit may run through a band here, so the marks and centres of P 3p may depend on it.", "The remaining notes are on the crystal's structure and ground state.", "The magnetic order is undecided, since the lowest states are too close to rank with confidence.", "The electrons with a U may settle in several states, and this is the lowest that a search found in this cell."]}, "run_times": {"this_property": ["Our DFT code, r²SCAN+U single point with density of states (80 atoms, 36 k-points, 210-point k-mesh for the density of states, spin-polarised): 8.6 min on 16 vCPUs (AMD EPYC)."]}}